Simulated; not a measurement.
{"subject": "Diffusion of one Au adatom on bare RuAl(110)", "series": ["Adatoms on bare RuAl(110), in which the adatom changes", "Au adatoms on bare faces of compounds and semiconductors, in which the substrate changes"], "substrate": "The cell has Al₃₂Ru₃₂ and one adatom, in 11.91 × 10.31 Å at 125°, and is 21.8 Å high. The slab was cut from the bulk crystal, with 4 atomic layers. The lowest 2 are held at the bulk's places. Its lattice constants are r²SCAN+rVV10's. In r²SCAN+rVV10 this slab is slightly lower with weak magnetic moments, which may be an artefact of the functional. The clean slab was relaxed in each semilocal method, also from one random shake, which found nothing lower by over 0.02 eV.", "method": {"rev-vdW-DF2": "Plane-wave PAW in the DFT code, with a cutoff of 420 eV (the middle of a smooth one), 3 × 3 k-points centred on Γ, Gaussian smearing of 0.15 eV extrapolated to zero, and a dipole correction. Sites and saddles were run without spin, unless a test of each found a lower magnetic state. Each site and saddle is converged to 0.03 eV/Å on DFT's own forces, and each saddle's DFT curvature along its path is negative or nearly zero, unless a doubt says otherwise. Forces had an SCF tolerance of 1e-6 eV an atom, which is looser than the default. Each energy had the default, and the program's search for lower electronic states. In a magnetic slab that search keeps the order of the slab's moments.", "r²SCAN+rVV10": "Converged in the same way in the same cell, with a cutoff of 450 eV. rev-vdW-DF2's points didn't give its barriers, so it had a search of its own, from those paths.", "RPBE": "Converged in the same way in the same cell, with a cutoff of 420 eV. Its points began at rev-vdW-DF2's, and it had no search of its own for other sites or paths.", "search": "The learned potential PET-MAD-S v1.6.0 and then PET-OMat-S v1.0.0, corrected to this case's 13 rev-vdW-DF2 points, proposed the structures. From 9 unlike places it found 2 sites and traced 2 paths between sites. Exchange with the surface's atoms isn't covered. Every energy here is DFT's, but which sites a saddle joins, and the stability of each point in other directions, rest on that corrected potential.", "left_out": "The energies have no zero-point or thermal part, and no spin–orbit coupling. The cell is neutral, and the surface has no defects but those named."}, "known_errors": ["Against 87 measured barriers on flat faces, mostly of metals, r²SCAN+rVV10's median error is 26% (0.08 eV), more often too high than too low, which misses our mark of 20%. Between cases that share an adatom or a substrate and differ by over 0.1 eV, it has the right order in 169 of 186 pairs, with a mean error of 47% of the mean difference. The measurements have errors too, and those of different laboratories sometimes differ severalfold. Only 9 of them aren't on metals (Ge(001), Si(001), TiO2(110), graphene), and there the median error is 31% (0.09 eV), or 26% in PBEsol.", "Against 26 measured adsorption energies of metal atoms, nearly all on metals, r²SCAN+rVV10's median error is 26% (0.53 eV; always guessing the measured median gives 15%), and it binds too strongly in 21. That misses our mark of 10%.", "A harder search from other starts, begun on another potential, was made for 19 random cases of this sort (4 slower ones, on the less symmetric faces above all, had not ended, and may do worse). It changed 1 of 18 barriers by over 0.03 eV (+0.12 eV), and 3 more had a value in only one of the searches. Rearranged structures are only met by chance, and it met one over 0.1 eV below the usual search's lowest in 4 of those cases. In one its lowest site was 0.1 eV (3%) lower.", "Thicker or wider slabs of this sort weren't tried with an adatom."], "meanings": "An adsorption energy is from the clean slab and the free atom, and is negative where the atom binds. A barrier for hopping is the highest saddle on the lowest route that was found from the adatom's lowest site to a copy of it, less that site's energy. A structure counts as rearranged, and not as a site, if an atom of the slab has left its place, or if the adatom lies over 2 Å below where it would touch the slab from above (by covalent radii).", "doubts": ["Some of these results are doubtful; see the notes after them."], "energies_eV": {"barrier for hopping, in the easiest direction": {"rev-vdW-DF2": 0.229, "r²SCAN+rVV10": 0.287, "RPBE": 0.209}, "adsorption energy": {"rev-vdW-DF2": -3.372, "r²SCAN+rVV10": -3.672, "RPBE": -2.683}}, "agreement_between_methods": ["The barrier for hopping spans 0.078 eV among these 3 methods, or 32% of their mean size.", "The adsorption energy spans 0.989 eV among these 3 methods, or 31% of their mean size.", "They agree on the sign of each energy that more than one of them gives."], "rates_per_second": {"about": "At 25, 100, 250 and 400 °C, for crossing one copy of that saddle from the site that its barrier counts from, by transition-state theory with no tunnelling or recrossing. Every method takes rev-vdW-DF2's prefactors, which treat the adatom alone, on a held slab, as a quantum harmonic oscillator. The prefactors haven't been checked against measurements, and an error of 0.1 eV in a barrier changes a rate 49-fold at 25 °C and 5.6-fold at 400 °C.", "hopping, in the easiest direction": {"prefactor": "1.1e12, 1.1e12, 1.1e12, 1.1e12 (from vibrations of 1.2, 1.7 and 3.4 THz at the site, and 1.8 and 3.4 THz across the saddle)", "rev-vdW-DF2": "1.5e8, 9.0e8, 6.9e9, 2.1e10", "r²SCAN+rVV10": "1.6e7, 1.5e8, 1.9e9, 7.9e9", "RPBE": "3.3e8, 1.7e9, 1.1e10, 3.0e10", "fastest_over_slowest": "21, 11, 5.6, 3.8"}}, "routes_in_rev-vdW-DF2": {"barrier for hopping, in the easiest direction": "Routes of this height span the whole plane. On the corrected potential one of them has 2 moves, of 2.1 and 2.1 Å, and advances by (-3.0, 0.0) Å."}, "sites_and_saddles_in_rev-vdW-DF2": {"lowest site": {"nearest_neighbours_A": "1 Al at 2.59, 2 Ru at 2.67", "height_over_the_clean_slab's_outermost_atom_A": 2.12, "most_displaced_atom_of_the_slab": "Al, by 0.08 Å", "adatom's_Bader_charge_e": -0.51, "adatom's_Hirshfeld_moment_muB": 0.0, "change_in_the_work_function_eV": -0.06, "atoms_around_the_adatom_A": "Au 0.00 0.00 0.00; Al 0.00 1.52 -2.10; Ru 1.47 -0.69 -2.12; Ru -1.47 -0.69 -2.12; Al 0.00 -2.81 -2.11; Al 2.96 1.42 -2.12; Al -2.96 1.42 -2.12"}, "saddle of the hop": {"energy_over_the_lowest_site_eV": 0.229, "nearest_neighbours_A": "1 Al at 2.48, 1 Ru at 2.61", "height_over_the_clean_slab's_outermost_atom_A": 2.1, "most_displaced_atom_of_the_slab": "Al, by 0.12 Å", "adatom's_Bader_charge_e": -0.59, "adatom's_Hirshfeld_moment_muB": 0.0, "change_in_the_work_function_eV": -0.06, "adatom's_rough_share_of_the_motion_along_the_path": 0.96, "atoms_around_the_adatom_A": "Au 0.00 0.00 0.00; Al -0.85 0.88 -2.15; Ru 0.64 -1.36 -2.14; Al 2.13 0.77 -2.06; Ru -2.25 -1.33 -2.09; Ru 0.69 2.94 -2.13; Al -0.82 -3.47 -2.09"}, "other site 1": {"energy_over_the_lowest_site_eV": 0.02, "nearest_neighbours_A": "2 Al at 2.54, 2 Ru at 2.82", "height_over_the_clean_slab's_outermost_atom_A": 1.92, "most_displaced_atom_of_the_slab": "Al, by 0.12 Å", "adatom's_Bader_charge_e": -0.71, "adatom's_Hirshfeld_moment_muB": 0.0, "change_in_the_work_function_eV": -0.1, "atoms_around_the_adatom_A": "Au 0.00 0.00 0.00; Al -1.59 0.00 -1.97; Al 1.60 0.00 -1.97; Ru 0.00 2.07 -1.92; Ru 0.00 -2.07 -1.91; Ru 0.00 0.00 -4.05; Ru -3.01 2.13 -1.96; Ru -3.01 -2.13 -1.96; Ru 3.02 2.13 -1.96; Ru 3.02 -2.13 -1.96"}}, "in_the_other_searches": {"r²SCAN+rVV10": {"lowest site": {"nearest_neighbours_A": "2 Al at 2.53, 2 Ru at 2.78", "size_of_the_adatom's_moment_muB": 0.01}, "saddle of the easiest hop": {"nearest_neighbours_A": "1 Al at 2.44, 1 Ru at 2.60", "size_of_the_adatom's_moment_muB": 0.03}}}, "clean_surface": {"work_function_eV": {"rev-vdW-DF2": 4.91, "r²SCAN+rVV10": 4.83, "RPBE": 4.59}, "top_layer's_d_band_centre_from_the_Fermi_level_eV": {"rev-vdW-DF2": {"Ru": -0.86}}, "largest_Hirshfeld_moment_of_an_atom_muB": {"rev-vdW-DF2": 0.0, "r²SCAN+rVV10": 0.32, "RPBE": 0.0}}, "free_atom": {"moment_muB": {"rev-vdW-DF2": 1.0, "r²SCAN+rVV10": 1.0, "RPBE": 1.0}}, "notes_on_the_results": {"doubts": ["For the lowest site and saddle of the hop, the program warned in r²SCAN+rVV10 that a lower magnetic order may exist.", "The clean slab is magnetic in r²SCAN+rVV10 (up to 0.32 μB on an atom), but not in rev-vdW-DF2 and RPBE. That magnetism may be an error of the functional, which its values then carry."]}, "run_times": ["r²SCAN+rVV10 relaxation of a clean slab (64 atoms): 1,254 s on 16 vCPUs (AMD EPYC).", "rev-vdW-DF2 relaxation of a clean slab, 2 runs (64 atoms): 90 to 283 s each on 16 vCPUs (AMD EPYC).", "search for sites and paths on the learned potential PET-MAD-S v1.6.0 (65 atoms): 98 s on 8 vCPUs (AMD EPYC).", "rev-vdW-DF2 single points that steer the search in the DFT code, 3 runs (65 atoms): 24 to 73 s each on 16 vCPUs (AMD EPYC).", "search for sites and paths on the learned potential PET-OMat-S v1.0.0, corrected to the DFT points so far, 4 runs (65 atoms): 115 to 152 s each on 8 vCPUs (AMD EPYC).", "rev-vdW-DF2 points that settle a minimum, and its search for lower states, in the DFT code, 2 runs (65 atoms): 136 to 230 s each on 16 vCPUs (AMD EPYC).", "rev-vdW-DF2 points that settle a saddle, and its search for lower states, in the DFT code (65 atoms): 225 s on 16 vCPUs (Intel Xeon).", "rev-vdW-DF2 single point of a clean slab, with the search for lower states, in the DFT code (64 atoms): 183 s on 16 vCPUs (AMD EPYC).", "rev-vdW-DF2 states of a free atom in the DFT code (1 atoms): 17 s on 8 vCPUs (AMD EPYC).", "rev-vdW-DF2 single points for the adatom's vibrations in the DFT code, 2 runs (65 atoms): 143 to 146 s each on 16 vCPUs (AMD EPYC 9755).", "r²SCAN+rVV10 single point of a clean slab, with the search for lower states, in the DFT code (64 atoms): 363 s on 16 vCPUs (AMD EPYC).", "r²SCAN+rVV10 states of a free atom in the DFT code (1 atoms): 21 s on 8 vCPUs (AMD EPYC).", "r²SCAN+rVV10 points that settle a minimum, and its search for lower states, in the DFT code, 2 runs (65 atoms): 364 to 479 s each on 16 vCPUs (AMD EPYC).", "r²SCAN+rVV10 points that settle a saddle, and its search for lower states, in the DFT code (65 atoms): 2,495 s on 16 vCPUs (Intel Xeon).", "r²SCAN+rVV10 single points that steer the search in the DFT code, 3 runs (65 atoms): 117 to 191 s each on 16 vCPUs (AMD EPYC, Intel Xeon 6975P-C).", "RPBE relaxation of a clean slab, 2 runs (64 atoms): 79 to 199 s each on 16 vCPUs (AMD EPYC).", "RPBE single point of a clean slab, with the search for lower states, in the DFT code (64 atoms): 186 s on 16 vCPUs (AMD EPYC).", "RPBE states of a free atom in the DFT code (1 atoms): 9 s on 8 vCPUs (AMD EPYC).", "RPBE points that settle a minimum, and its search for lower states, in the DFT code, 2 runs (65 atoms): 145 to 158 s each on 16 vCPUs (AMD EPYC).", "RPBE points that settle a saddle, and its search for lower states, in the DFT code (65 atoms): 359 s on 16 vCPUs (Intel Xeon)."]}